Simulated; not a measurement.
{"formula": "La2ZrO5", "space_group": "Pnma", "property": "effective masses", "method": {"name": "r²SCAN without spin–orbit coupling or phonons, as the bare bands' conductivity masses, averaged over each edge's carriers at 300 K", "program": "The DFT code and BoltzTraP2 26.3.1", "known_error": "We have no test on bands as narrow as its holes', whose masses depend strongly on the functional, and whose real carriers often hop as small polarons, while in our tests the electrons' masses of 12 semiconductors were 8% off HSE06's."}, "notes": ["A carrier's mass is the harmonic mean over directions.", "The distance to the next band is the least at one k-point, among the states within 0.1 eV of the edge.", "Coordinates of k are in the reciprocal axes of the conventional cell.", "The remaining notes are on the crystal's structure and ground state.", "The gap in r²SCAN is typically 20 to 30% too narrow, by our tests."], "caution": "Some of these results are doubtful; see the notes after them.", "values": {"electron_mass_mₑ": 2.6, "electron_masses_by_direction_mₑ": {"along a": 1.4, "along b": 2.4, "along c": 30}, "electron_density_of_states_mass_mₑ": 4.4, "effective_density_of_conduction_states_at_300_K_per_cm3": 2.3e+20, "conduction_bottom_at": "zone-boundary point k = (0, 0.5, 0.5)", "distance_to_the_next_conduction_band_eV": 0.0, "hole_mass_mₑ": 3.9, "hole_masses_by_direction_mₑ": {"along c": 2.4, "along a": 4.2, "along b": 8.4}, "hole_density_of_states_mass_mₑ": 4.8, "effective_density_of_valence_states_at_300_K_per_cm3": 2.6e+20, "valence_top_at": "Γ", "distance_to_the_next_valence_band_eV": 0.0}, "structure": {"cell": {"a": 7.765, "b": 3.907, "c": 16.525}, "sites": [["La", "4c", 0.1159, 0.25, 0.0832], ["La", "4c", 0.1322, 0.25, 0.7433], ["Zr", "4c", 0.1236, 0.25, 0.4289], ["O", "4c", 0.2882, 0.25, 0.3323], ["O", "4c", 0.3516, 0.25, 0.4986], ["O", "4c", 0.3922, 0.25, 0.6738], ["O", "4c", 0.4059, 0.25, 0.9671], ["O", "4c", 0.413, 0.25, 0.1518]], "relaxed_in": "r²SCAN", "starting_structure": "a calculated one from the Alexandria database"}, "ground_state": {"method": "r²SCAN", "program": "dft", "energy_above_hull_meV_per_atom": 20, "magnetic_order": "none"}, "notes_on_the_results": {"notes": ["Two bands meet at the conduction bottom.", "HSE06 puts the conduction bottom at Γ, so the electrons' masses may differ from these."]}, "run_times": {"this_property": ["r²SCAN single point with band energies, 6 runs (32 atoms, 16 k-points): from 12 s (bands at 30 k-points) to 74 s (bands at 320 k-points) on 16 vCPUs (AMD EPYC), summing to 4.1 min.", "r²SCAN single point with band energies (32 atoms, 16 k-points, bands at 1 k-point): 17 s on 4 vCPUs (AMD EPYC).", "BoltzTraP2, band interpolation and Boltzmann transport (32 atoms, 14 bands, 479 irreducible k-points): 11 s on 4 vCPUs (AMD EPYC).", "Together these used 67 vCPU-minutes."]}}